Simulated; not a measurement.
{"formula": "Li3Ca2OsO6", "space_group": "C2/m", "property": "magnetic ground state among collinear orders", "method": {"name": "r²SCAN", "program": "dft", "known_error": "On insulators without a U in our tests, it told rightly whether a magnet has a net moment or is an antiferromagnet in 124 of 135, missed measured ordered moments by 0.4 μB on average, and gave an order to 9 of 22 that really have none. Its competing phases and elements may have used any of our builds. Put on one zero, their energies agreed within 0.13 meV per atom in nine of ten, but about one magnetic run in fifty ended in another state."}, "notes": ["The moments are spins alone, and a site's is that within a sphere whose radius is about 0.4 of its atom's shortest bond. That holds only a third to three quarters of a 4d or 5d ion's spin.", "A label such as O1 counts that element's sites, in the structure's order.", "The values with spin–orbit coupling rest on a further run, with no atom moved and the spins started along c. All the others leave it out.", "With spin–orbit coupling a gap in r²SCAN is usually too narrow, so it needn't be nearer the real one than the gap without.", "The magnetic orders were compared without spin–orbit coupling, which is strong on Os, and can change which is lowest."], "caution": "Some of these results are doubtful; see the notes after them.", "structure": {"cell": {"a": 5.492, "b": 9.949, "c": 5.188, "beta": 108.16}, "sites": [["Li", "2a", 0, 0, 0], ["Li", "4g", 0, 0.3749, 0], ["Ca", "4h", 0, 0.1698, 0.5], ["Os", "2d", 0, 0.5, 0.5], ["O", "4i", 0.2711, 0, 0.7328], ["O", "8j", 0.212, 0.3587, 0.738]], "relaxed_in": "r²SCAN", "starting_structure": "a calculated one from the Alexandria database"}, "values": {"magnetic_order": "antiferromagnetic", "kind_of_order_is_decided_in_this_method": true, "net_moment_μB_per_formula_unit": 0.0, "site_moments_μB": {"Os": [1.42, -1.42], "O1": [0.11, -0.11], "O2": [0.13, -0.13]}, "with_spin_orbit": {"sizes_of_spin_moments_μB": {"Os": 1.37}}, "without_it_on_the_same_k_points": {"sizes_of_spin_moments_μB": {"Os": 1.42}}, "list_of_orders": [{"order": "the ground state's order (spins opposed in all of the Os–Os pairs at 5.19 Å, none at 5.49 Å and all at 5.68 Å)", "energy_meV_per_magnetic_atom": -6.1}, {"order": "spins opposed in all of the Os–Os pairs at 5.19 Å, all at 5.49 Å and half at 5.68 Å", "energy_meV_per_magnetic_atom": -5.6}, {"order": "spins opposed in all of the Os–Os pairs at 5.19 Å, none at 5.49 Å and none at 5.68 Å", "energy_meV_per_magnetic_atom": -4.4}, {"order": "spins opposed in none of the Os–Os pairs at 5.19 Å, all at 5.49 Å and half at 5.68 Å", "energy_meV_per_magnetic_atom": -3.8}, {"order": "parallel spins", "energy_meV_per_magnetic_atom": 0}]}, "ground_state": {"method": "r²SCAN", "program": "dft", "energy_above_hull_meV_per_atom": 30}, "notes_on_the_results": {"notes": ["By their coarse meshes of k-points, the list's energies can be several meV off.", "Spins are opposed in all of the Os–Os pairs at 5.19 Å and in none at 5.49 Å.", "This is the lowest state found from seven collinear starts. The list's distances and energies, per Os, are from rougher runs with fewer k-points, on the structure relaxed from parallel spins. With the full k-points, and relaxed only where that promised a gain, this state lies 6.1 meV per Os below parallel spins. Relaxing this order promised next to no gain, so its structure is the one to which the parallel start relaxed. The list leaves out further states, from −1.8 up.", "Without a U, the gap in r²SCAN of a compound with moments on an open d shell can be several times too narrow."]}}